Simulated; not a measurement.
{"material": "I4₁/amd MoB(001) on C2/m Ni₃Sn₄(001)", "family": "joints between two conductors", "design": {"substrate": "Ni3Sn4", "film": "MoB", "fit": 1}, "method": "One abrupt interface between two stoichiometric slabs in vacuum, at 0 K, with the film strained to the substrate. Indices are on the axes of each space group's standard setting. Each crystal was relaxed beforehand in r²SCAN+rVV10 in VASP. The learned potential PET-MAD ranked its faces and endings, and with D3 chose the arrangement, and but for magnetic metals and some other magnets set the film's thinning and inner displacements and each slab's far face, which DFT holds as they are. r²SCAN+rVV10 in our DFT code (PAW, 480 eV, dipole correction) relaxed up to 6 Å on each side of the interface, and the same atoms of each slab alone, for up to three pairs of endings. The values are those of the pair with the highest work of separation less the cost of its two cuts, which is the potential's less what the bare slabs gain in DFT.", "check_against_measurements": {"summary": "The works were compared with published values for 30 pairs. The 6 pairs of solid elements, whose values rest on estimated surface energies, were 0.27 J/m² off (root mean square), but the 24 of a metal on a carbide, nitride or boride, mostly measured as liquid drops and then raised by 28% (the median by which the solid metals' calculated surface energies exceed their liquids' measured surface tensions), were 1.3 J/m² too high on average, and their differences hardly beat predicting none (1.15 against 1.26 J/m²). The work functions of 41 faces, nearly all of elements, were 0.31 eV off, and 0.11 eV too low on average. Works between other compounds, and the distance, are unchecked. About a fifth of the library was added after this comparison: most of its magnets, ordered alloys and semimetals, every crystal of over 24 atoms, and those with Pr, Nd or a noble gas.", "properties": {"work of separation": {"bar": "missed, with an error in a change of 1.18 J/m², against a bar of 0.45 and 1.44 for predicting no change", "least_change_taken_as_resolved": "1.45 J/m²"}, "contact potential": {"bar": "missed, with an error in a change of 0.41 eV, against a bar of 0.30 and 0.82 for predicting no change", "least_change_taken_as_resolved": "0.45 eV"}}}, "warnings": ["Nothing tests how far the two crystals would react in time, or whether this interface could be grown. Other faces, endings or oxygen contents can give very different values."], "substrate": {"formula": "Ni3Sn4", "space_group": "C2/m", "lattice_lengths_A": [12.135, 4.041, 5.201], "face": "(001)", "cells_in_the_ending": 1, "outer_planes_before_relaxing": "NiSn, Sn at 0.7 Å, Ni at 1.7 Å, Sn at 2.6 Å", "on_the_relaxed_bare_face": "each element's outermost atom lies at a depth of 0.0 Å for Sn and 0.1 Å for Ni", "bare_work_function_eV": 4.43}, "film": {"formula": "MoB", "space_group": "I4_1/amd", "lattice_lengths_A": [3.115, 3.115, 16.951], "face": "(001)", "cells_in_the_ending": 1, "outer_planes_before_relaxing": "B, Mo at 0.7 Å, Mo at 2.5 Å", "on_the_relaxed_bare_face": "each element's outermost atom lies at a depth of 0.0 Å for B and 0.4 Å for Mo", "note": "The lattice lengths are the unstrained crystal's, and the bare levels the strained film's.", "bare_work_function_eV": 4.72}, "fit": "8 cells of MoB(001) on 3 of Ni₃Sn₄(001), with [110] along [1-30], in 73.6 Å² and 159 atoms; the film is strained by −2.6% and −2.7% in the plane and +2.5% along its normal", "values": {"work_of_separation_J_per_m2": 2.73, "shortest_distance_across_A": 2.0, "contact_potential_eV": 0.29}, "standard_errors": {}, "definitions": {"work_of_separation_J_per_m2": "The energy to part the interface into two relaxed slabs, with the film still strained.", "shortest_distance_across_A": "The shortest distance between an atom of the substrate and one of the film.", "contact_potential_eV": "The film's work function less the substrate's, on the bare faces that join."}, "search": ["the learned potential PET-MAD, with D3's dispersion, relaxed 32 placings, and has a work of separation of 2.81 J/m² for this one", "Ni₃Sn₄ ends, before relaxing and in one cell of its face, in NiSn, Sn at 0.7 Å, Ni at 1.7 Å, Sn at 2.6 Å", "MoB ends, before relaxing and in one cell of its face, in B, Mo at 0.7 Å, Mo at 2.5 Å"], "other_endings": [], "bonding": "shortest distance across 2.00 Å (B–Ni, the film's atom first); contacts within 1.17 times their covalent radii and 0.7 Å of both atoms' shortest: B–Ni 5.4 per nm² at 2.00–2.19 Å, B–Sn 2.7 per nm² at 2.46–2.48 Å, Mo–Ni 2.7 per nm² at 2.66–2.68 Å, Mo–Sn 8.2 per nm² at 2.66–2.92 Å", "structure": {"cell_A": [[-6.061, -6.068, 0.0], [6.061, -6.068, 0.0], [0.0, 0.0, 40.32]], "symbols": "Ni Sn Sn Ni Sn Sn Ni Ni Sn Sn Ni Sn Sn Ni Ni Sn Sn Ni Sn Sn Ni Ni Sn Sn Ni Sn Sn Ni Ni Sn Sn Ni Sn Sn Ni Ni Sn Sn Ni Sn Sn Ni Ni Sn Sn Ni Sn Sn Ni Ni Sn Sn Ni Sn Sn Ni Ni Sn Sn Ni Sn Sn Ni B Mo Mo B B Mo Mo B B Mo Mo B B Mo Mo B B Mo Mo B B Mo Mo B B Mo Mo B B Mo Mo B B Mo Mo B B Mo Mo B B Mo Mo B B Mo Mo B B Mo Mo B B Mo Mo B B Mo Mo B B Mo Mo B B Mo Mo B B Mo Mo B B Mo Mo B B Mo Mo B B Mo Mo B B Mo Mo B B Mo Mo B B Mo Mo B", "substrate_atoms": 63, "positions_from_the_learned_potential_A": [[-2.02, -5.5, 7.03], [-0.0, -3.92, 6.94], [4.04, -7.1, 7.4], [-2.02, -3.33, 8.45], [-2.02, -5.7, 9.48], [-0.0, -2.87, 10.0], [4.04, -7.27, 10.17], [-0.0, -0.79, 11.8], [0.0, -5.15, 11.92], [-2.02, -2.36, 12.55], [-2.02, -4.7, 13.49], [0.0, -0.98, 14.43], [-0.0, -4.26, 15.06], [-2.02, -2.55, 15.18], [-0.01, -2.18, 16.85], [4.03, -6.55, 16.89], [-2.01, -3.71, 17.57], [-1.99, -6.08, 18.4], [0.01, -2.26, 19.63], [0.04, -5.59, 19.94], [-2.04, -3.98, 20.19], [2.02, -5.5, 7.03], [-2.02, -9.99, 6.94], [-4.04, -7.1, 7.4], [2.02, -3.33, 8.45], [2.02, -5.7, 9.48], [-2.02, -8.94, 10.0], [-4.04, -7.27, 10.17], [-2.02, -6.86, 11.8], [4.04, -5.15, 11.92], [2.02, -2.36, 12.55], [2.02, -4.7, 13.49], [-2.02, -7.05, 14.43], [4.04, -4.26, 15.06], [2.02, -2.55, 15.18], [-2.01, -8.25, 16.85], [-4.04, -6.55, 16.86], [2.02, -3.69, 17.59], [2.02, -6.05, 18.44], [-2.03, -8.33, 19.63], [4.0, -5.59, 19.94], [2.03, -3.87, 20.21], [-0.0, -11.57, 7.03], [2.02, -9.99, 6.94], [-0.0, -7.1, 7.4], [-0.0, -9.4, 8.45], [0.0, -11.77, 9.48], [2.02, -8.94, 10.0], [0.0, -7.27, 10.17], [2.02, -6.86, 11.8], [-4.04, -5.15, 11.92], [0.0, -8.43, 12.55], [0.0, -10.77, 13.49], [2.02, -7.05, 14.43], [-4.04, -4.26, 15.06], [0.0, -8.62, 15.18], [2.02, -8.25, 16.82], [0.01, -6.55, 16.89], [-0.01, -9.78, 17.57], [6.04, -6.08, 18.4], [2.02, -8.37, 19.47], [-4.04, -5.74, 19.82], [0.02, -10.04, 20.18], [0.52, -6.82, 33.38], [-0.99, -5.3, 33.04], [0.52, -6.82, 31.1], [-0.99, -5.3, 30.42], [-0.99, -6.82, 29.36], [-2.51, -5.31, 28.63], [-0.99, -6.82, 26.82], [-2.51, -5.3, 26.09], [-1.0, -8.34, 25.08], [-2.51, -6.83, 24.35], [-1.01, -8.36, 22.34], [-2.49, -6.8, 22.06], [3.55, -3.78, 33.38], [2.04, -2.27, 33.04], [3.55, -3.79, 31.1], [2.04, -2.27, 30.42], [2.04, -3.79, 29.36], [0.52, -2.27, 28.63], [2.04, -3.79, 26.8], [0.52, -2.28, 26.09], [2.04, -5.31, 25.03], [0.53, -3.77, 24.29], [2.04, -5.32, 22.47], [0.56, -3.81, 21.83], [0.52, -3.78, 33.38], [-0.99, -2.27, 33.04], [0.52, -3.79, 31.1], [-0.99, -2.27, 30.42], [-0.99, -3.79, 29.36], [3.55, -8.34, 28.63], [-0.98, -3.79, 26.82], [3.55, -8.33, 26.1], [-0.99, -5.3, 25.05], [-2.51, -3.77, 24.36], [-0.99, -5.3, 22.48], [-2.51, -3.8, 22.09], [-2.51, -3.78, 33.38], [2.04, -8.33, 33.04], [-2.51, -3.79, 31.1], [2.04, -8.34, 30.42], [2.04, -9.86, 29.36], [0.52, -8.34, 28.63], [2.04, -9.85, 26.83], [0.52, -8.33, 26.1], [-4.02, -5.3, 25.08], [0.52, -9.84, 24.36], [-4.02, -5.32, 22.48], [0.52, -9.87, 22.08], [-2.51, -6.82, 33.38], [-4.02, -5.3, 33.04], [-2.51, -6.82, 31.1], [-4.02, -5.3, 30.42], [-4.02, -6.82, 29.36], [0.52, -11.37, 28.63], [-4.02, -6.82, 26.83], [0.52, -11.37, 26.09], [2.04, -2.27, 25.07], [0.53, -0.76, 24.35], [2.04, -2.25, 22.33], [0.5, -0.73, 22.06], [0.52, -0.75, 33.38], [5.07, -5.3, 33.04], [0.52, -0.75, 31.1], [5.07, -5.3, 30.42], [5.07, -6.82, 29.36], [3.55, -5.31, 28.63], [5.07, -6.82, 26.82], [3.55, -5.3, 26.06], [-0.99, -2.27, 25.08], [3.55, -6.84, 24.33], [-0.98, -2.29, 22.34], [3.56, -6.84, 22.01], [3.55, -6.82, 33.38], [2.04, -5.3, 33.04], [3.55, -6.82, 31.1], [2.04, -5.3, 30.42], [2.04, -6.82, 29.36], [0.52, -5.31, 28.63], [2.04, -6.81, 26.82], [0.52, -5.3, 26.06], [2.04, -8.34, 25.09], [0.52, -6.84, 24.33], [2.04, -8.34, 22.33], [0.51, -6.84, 22.01], [0.52, -9.85, 33.38], [-0.99, -8.33, 33.04], [0.52, -9.85, 31.1], [-0.99, -8.34, 30.42], [-0.99, -9.86, 29.36], [-2.51, -8.34, 28.63], [-1.0, -9.86, 26.82], [-2.51, -8.34, 26.09], [5.06, -5.3, 25.05], [3.55, -3.77, 24.29], [5.06, -5.3, 22.48], [3.51, -3.8, 21.83]], "relaxed_positions_A": [[-2.02, -5.5, 7.03], [-0.0, -3.92, 6.94], [4.04, -7.1, 7.4], [-2.02, -3.33, 8.45], [-2.02, -5.7, 9.48], [-0.0, -2.87, 10.0], [4.04, -7.27, 10.17], [0.0, -0.79, 11.8], [0.0, -5.15, 11.92], [-2.02, -2.36, 12.55], [-2.02, -4.7, 13.49], [0.0, -0.98, 14.43], [0.0, -4.26, 15.06], [-2.02, -2.55, 15.18], [0.0, -2.16, 16.83], [4.03, -6.54, 16.89], [-2.0, -3.68, 17.59], [-2.01, -6.07, 18.4], [0.01, -2.23, 19.66], [0.07, -5.63, 19.93], [-1.93, -3.98, 20.17], [2.02, -5.5, 7.03], [-2.02, -9.99, 6.94], [-4.04, -7.1, 7.4], [2.02, -3.33, 8.45], [2.02, -5.7, 9.48], [-2.02, -8.94, 10.0], [-4.04, -7.27, 10.17], [-2.02, -6.86, 11.8], [4.04, -5.15, 11.92], [2.02, -2.36, 12.55], [2.02, -4.7, 13.49], [-2.02, -7.05, 14.43], [4.04, -4.26, 15.06], [2.02, -2.55, 15.18], [-2.03, -8.23, 16.83], [-4.04, -6.52, 16.88], [2.02, -3.67, 17.63], [2.02, -6.07, 18.44], [-2.03, -8.29, 19.66], [3.98, -5.64, 19.94], [2.03, -3.85, 20.28], [-0.0, -11.57, 7.03], [2.02, -9.99, 6.94], [-0.0, -7.1, 7.4], [-0.0, -9.4, 8.45], [0.0, -11.77, 9.48], [2.02, -8.94, 10.0], [0.0, -7.27, 10.17], [2.02, -6.86, 11.8], [-4.04, -5.15, 11.92], [0.0, -8.43, 12.55], [0.0, -10.77, 13.49], [2.02, -7.05, 14.43], [-4.04, -4.26, 15.06], [0.0, -8.62, 15.18], [2.02, -8.25, 16.83], [0.01, -6.53, 16.89], [-0.02, -9.75, 17.59], [6.05, -6.07, 18.4], [2.02, -8.39, 19.53], [-4.05, -5.66, 19.83], [-0.1, -10.04, 20.16], [0.52, -6.87, 33.37], [-0.99, -5.36, 33.04], [0.52, -6.88, 31.1], [-0.99, -5.36, 30.41], [-0.99, -6.88, 29.36], [-2.51, -5.36, 28.63], [-0.99, -6.88, 26.83], [-2.5, -5.36, 26.1], [-0.99, -8.4, 25.06], [-2.51, -6.88, 24.36], [-1.01, -8.41, 22.39], [-2.5, -6.87, 22.07], [3.55, -3.84, 33.37], [2.04, -2.32, 33.04], [3.56, -3.84, 31.1], [2.04, -2.33, 30.41], [2.04, -3.85, 29.36], [0.52, -2.33, 28.63], [2.04, -3.85, 26.8], [0.52, -2.33, 26.09], [2.04, -5.37, 25.04], [0.52, -3.84, 24.3], [2.04, -5.37, 22.49], [0.56, -3.85, 21.88], [0.52, -3.84, 33.37], [-0.99, -2.32, 33.04], [0.52, -3.84, 31.1], [-0.99, -2.33, 30.41], [-0.99, -3.85, 29.36], [3.55, -8.4, 28.63], [-0.99, -3.85, 26.83], [3.56, -8.4, 26.1], [-0.99, -5.36, 25.05], [-2.51, -3.84, 24.36], [-0.98, -5.36, 22.49], [-2.5, -3.86, 22.08], [-2.51, -3.84, 33.37], [2.04, -8.39, 33.04], [-2.51, -3.84, 31.1], [2.04, -8.4, 30.41], [2.04, -9.91, 29.36], [0.52, -8.4, 28.63], [2.04, -9.91, 26.85], [0.52, -8.4, 26.09], [-4.02, -5.36, 25.08], [0.53, -9.9, 24.35], [-4.02, -5.38, 22.48], [0.52, -9.93, 22.07], [-2.51, -6.87, 33.37], [-4.02, -5.36, 33.04], [-2.51, -6.88, 31.1], [-4.02, -5.36, 30.41], [-4.02, -6.88, 29.36], [0.52, -11.43, 28.63], [-4.02, -6.88, 26.84], [0.52, -11.43, 26.1], [2.04, -2.33, 25.05], [0.53, -0.81, 24.36], [2.04, -2.32, 22.45], [0.52, -0.81, 22.07], [0.52, -0.81, 33.37], [5.07, -5.36, 33.04], [0.52, -0.81, 31.1], [5.07, -5.36, 30.41], [5.07, -6.88, 29.36], [3.55, -5.36, 28.63], [5.07, -6.88, 26.83], [3.55, -5.36, 26.06], [-0.99, -2.33, 25.06], [3.55, -6.9, 24.33], [-0.98, -2.35, 22.39], [3.56, -6.89, 22.02], [3.55, -6.87, 33.37], [2.04, -5.36, 33.04], [3.56, -6.88, 31.1], [2.04, -5.36, 30.41], [2.04, -6.88, 29.36], [0.52, -5.36, 28.63], [2.04, -6.87, 26.82], [0.53, -5.36, 26.06], [2.04, -8.4, 25.07], [0.52, -6.9, 24.33], [2.04, -8.39, 22.37], [0.52, -6.89, 22.02], [0.52, -9.91, 33.37], [-0.99, -8.39, 33.04], [0.52, -9.91, 31.1], [-0.99, -8.4, 30.41], [-0.99, -9.91, 29.36], [-2.51, -8.4, 28.63], [-1.0, -9.92, 26.83], [-2.51, -8.4, 26.09], [5.07, -5.36, 25.05], [3.56, -3.84, 24.3], [5.06, -5.35, 22.48], [3.52, -3.85, 21.88]], "largest_force_eV_per_A": 0.071}, "run_times": ["structure search with the learned potential PET-MAD and D3 (159 atoms): 256 s on 16 vCPUs (AMD EPYC).", "r²SCAN+rVV10 relaxation of a slab in our DFT code, 3 runs (63 to 159 atoms): 48 to 1,110 s each on 16 vCPUs (AMD EPYC, Intel Xeon).", "r²SCAN+rVV10 single point of a slab in our DFT code, 3 runs (63 to 159 atoms): 27 to 340 s each on 16 vCPUs (AMD EPYC, Intel Xeon)."]}